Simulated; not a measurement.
{"formula": "Sc2GaVO6", "space_group": "R3", "property": "band gap", "method": {"name": "HSE06, without phonons or spin–orbit coupling", "program": "dft", "known_error": "In our tests on seven magnetic oxides of Ti or V, HSE06's gap was 0.9 to 2.2 eV wider than the measured one."}, "notes": ["Whether the gap is direct is judged in the zone of the magnetic cell, which is twice as large as the crystal's primitive cell and folds its bands.", "Excitations within a partly filled d shell can absorb light far below this gap.", "The remaining notes are on the crystal's structure and ground state.", "r²SCAN+U can choose the wrong magnetic order, or give one to a crystal that really has none."], "values": {"band_gap_eV": 3.14, "gap_type": "indirect", "least_direct_gap_eV": 3.2, "sizes_of_the_largest_moments_within_atomic_spheres_μB": {"V": 1.52}}, "structure": {"cell": {"a": 5.184, "c": 13.832}, "sites": [["Sc", "3a", 0, 0, 0], ["Sc", "3a", 0, 0, 0.4965], ["Ga", "3a", 0, 0, 0.2111], ["V", "3a", 0, 0, 0.7082], ["O", "9b", 0.0447, 0.3528, 0.2752], ["O", "9b", 0.0463, 0.6887, 0.7763]], "relaxed_in": "r²SCAN+U (U = 1 eV on V)", "starting_structure": "a calculated one from the Alexandria database"}, "ground_state": {"method": "r²SCAN+U", "program": "dft", "energy_above_hull_meV_per_atom": 52, "band_gap_eV": 1.59, "magnetic_order": "antiferromagnetic"}, "run_times": {"this_property": ["HSE06 single point (20 atoms, 32 k-points, spin-polarised): 47 s on 16 vCPUs (AMD EPYC)."]}}